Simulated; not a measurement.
{"formula": "Sr3MgH8", "space_group": "P6_3mc", "property": "effective masses", "method": {"name": "r²SCAN without spin–orbit coupling or phonons, as the bare bands' conductivity masses, averaged over each edge's carriers at 300 K", "program": "The DFT code and BoltzTraP2 26.3.1", "known_error": "In our tests against HSE06 with spin–orbit coupling, r²SCAN's mean masses were 8% off for the electrons of 12 semiconductors and 13% off for the holes of nine, which were mostly too light."}, "notes": ["A carrier's mass is the harmonic mean over directions.", "The distance to the next band is the least at one k-point, among the states within 0.1 eV of the edge.", "Coordinates of k are in the reciprocal axes of the conventional cell.", "The remaining notes are on the crystal's structure and ground state.", "The gap in r²SCAN is typically 20 to 30% too narrow, by our tests."], "structure": {"cell": {"a": 7.749, "c": 5.892}, "sites": [["Sr", "6c", 0.1716, 0.8284, 0], ["Mg", "2b", "1/3", "2/3", 0.4972], ["H", "2a", 0, 0, 0.2841], ["H", "2b", "1/3", "2/3", 0.8429], ["H", "6c", 0.1821, 0.8179, 0.5849], ["H", "6c", 0.4537, 0.5463, 0.2771]], "relaxed_in": "r²SCAN", "starting_structure": "a calculated one from the Alexandria database"}, "values": {"electron_mass_mₑ": 0.68, "electron_masses_by_direction_mₑ": {"in the ab plane": 0.75, "along c": 0.57}, "electron_density_of_states_mass_mₑ": 1.7, "effective_density_of_conduction_states_at_300_K_per_cm3": 5.8e+19, "conduction_bottom_at": "H", "distance_to_the_next_conduction_band_eV": 0.0, "hole_mass_mₑ": 2.4, "hole_masses_by_direction_mₑ": {"in the ab plane": 2.7, "along c": 2.0}, "hole_density_of_states_mass_mₑ": 3.9, "effective_density_of_valence_states_at_300_K_per_cm3": 1.9e+20, "valence_top_at": "near k = (0, 0, 0.38)", "distance_to_the_next_valence_band_eV": 0.0}, "ground_state": {"method": "r²SCAN", "program": "dft", "energy_above_hull_meV_per_atom": 28, "magnetic_order": "none"}, "notes_on_the_results": {"notes": ["Two bands meet at the conduction bottom, to within 5 meV."]}, "run_times": {"this_property": ["r²SCAN single point with band energies, 2 runs (24 atoms, 36 k-points): 10 s (bands at 2 k-points) and 19 s (bands at 24 k-points) on 4 vCPUs (Intel Xeon).", "r²SCAN single point with band energies, 5 runs (24 atoms, 36 k-points): from 6 s (bands at 114 k-points) to 37 s (bands at 320 k-points) on 16 vCPUs, summing to 99 s.", "BoltzTraP2, band interpolation and Boltzmann transport (24 atoms, 8 bands, 326 irreducible k-points): 14 s on 4 vCPUs (Intel Xeon).", "Together these used 29 vCPU-minutes."]}}